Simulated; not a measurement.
{"formula": "C20H32MnN6O12", "space_group": "P-1", "property": "magnetic ground state among collinear orders", "method": {"name": "r²SCAN+rVV10", "program": "dft", "known_error": "On insulators without a U in our tests, it told rightly whether a magnet has a net moment or is an antiferromagnet in 124 of 135, missed measured ordered moments by 0.4 μB on average, and gave an order to 9 of 22 that really have none. Its competing phases and elements may have used any of our builds. Put on one zero, their energies agreed within 0.13 meV per atom in nine of ten, but about one magnetic run in fifty ended in another state."}, "notes": ["The moments are spins alone, and a site's is that within a sphere whose radius is about 0.4 of its atom's shortest bond.", "Without a U, the gap in r²SCAN+rVV10 of a compound with moments on an open d shell can be several times too narrow."], "caution": "Some of these results are doubtful; see the notes after them.", "structure": {"cell": {"a": 6.835, "b": 8.919, "c": 11.841, "alpha": 67.41, "beta": 80.04, "gamma": 72.45}, "sites": [["N", "2i", 0.1878, 0.8273, 0.9043], ["N", "2i", 0.2199, 0.5594, 0.4952], ["N", "2i", 0.3686, 0.6665, 0.8008], ["H", "2i", 0.0616, 0.2742, 0.482], ["H", "2i", 0.0909, 0.3932, 0.6481], ["H", "2i", 0.1026, 0.8104, 0.3893], ["H", "2i", 0.1599, 0.7738, 0.5404], ["H", "2i", 0.1938, 0.3895, 0.1224], ["H", "2i", 0.2376, 0.086, 0.7164], ["H", "2i", 0.3046, 0.0858, 0.0707], ["H", "2i", 0.2595, 0.483, 0.6815], ["H", "2i", 0.3604, 0.3246, 0.6157], ["H", "2i", 0.2947, 0.6305, 0.3105], ["H", "2i", 0.2512, 0.9816, 0.6147], ["H", "2i", 0.3807, 0.8849, 0.0973], ["H", "2i", 0.3659, 0.1354, 0.3645], ["H", "2i", 0.3794, 0.0164, 0.2718], ["H", "2i", 0.4441, 0.9129, 0.4268], ["H", "2i", 0.4589, 0.6326, 0.7289], ["Mn", "1a", 0, 0, 0], ["C", "2i", 0.098, 0.6263, 0.099], ["C", "2i", 0.0978, 0.7273, 0.4849], ["C", "2i", 0.1976, 0.6626, 0.9753], ["C", "2i", 0.2333, 0.4322, 0.617], ["C", "2i", 0.3139, 0.523, 0.3972], ["C", "2i", 0.2925, 0.8259, 0.7993], ["C", "2i", 0.3112, 0.56, 0.9113], ["C", "2i", 0.3224, 0.9759, 0.6928], ["C", "2i", 0.3699, 0.3756, 0.9432], ["C", "2i", 0.4519, 0.0226, 0.3444], ["O", "2i", 0.0038, 0.7441, 0.1346], ["O", "2i", 0.1114, 0.4703, 0.1696], ["O", "2i", 0.2614, 0.9837, 0.0865], ["O", "2i", 0.3071, 0.2894, 0.0498], ["O", "2i", 0.4173, 0.3803, 0.4012], ["O", "2i", 0.4751, 0.3175, 0.8655]], "relaxed_in": "r²SCAN+rVV10", "starting_structure": "a measured one from the Crystallography Open Database"}, "values": {"magnetic_order": "ferromagnetic", "kind_of_order_is_decided_in_this_method": false, "net_moment_μB_per_formula_unit": 5.0, "magnetisation_T": 0.092, "site_moments_μB": {"Mn": 4.22}}, "ground_state": {"method": "r²SCAN+rVV10", "program": "dft", "energy_above_hull_meV_per_atom": 133}, "notes_on_the_results": {"notes": ["The lowest orders that were compared lie within 1 meV per magnetic atom of each other, so in this method the crystal would order only below about 10 K, if at all, unless other pairs of spins couple more strongly.", "Its volume ends 9% smaller and its cell's a ends 7% shorter than in the measured structure from which it began. The calculation leaves out thermal and zero-point expansion.", "The magnetic order is undecided, since the lowest states are too close to rank with confidence. One of them has opposed spins and no net moment, and the values are for another.", "This is the lowest state found from 12 collinear starts. With the full k-points, and relaxed only where that promised a gain, the best other state, in which the share of Mn–Mn pairs that are opposed is none at 6.83 Å, all at 8.92 Å and none at 11.77 Å, lies within 0.1 meV per Mn of it.", "Holding a net 1 μB per Mn in place of 5 costs 1.9 eV with no atom moved, so that wasn't relaxed. Holding a net 3 μB per Mn in place of 5 costs 1.6 eV with no atom moved, so that wasn't relaxed."]}}